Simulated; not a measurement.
{"formula": "HgSb2S4", "space_group": "C2/m", "property": "relaxed structure and formation energy", "method": {"name": "r²SCAN+rVV10", "program": "dft", "known_error": "On layered crystals in our tests, it missed measured formation enthalpies by 0.08 eV per atom and volumes by 1.9% on average. Its competing phases and elements may have used any of our builds. Put on one zero, their energies agreed within 0.13 meV per atom in nine of ten, but about one magnetic run in fifty ended in another state."}, "notes": ["A learned potential took the relaxation's first steps, and DFT finished it. No distortion of lower symmetry was looked for, except any that an order of spins or orbitals brings, so the crystal may be unstable against one.", "The values with spin–orbit coupling rest on a further run, with no atom moved. All the others leave it out.", "The hull is built from a list of measured and predicted phases of these elements, in the same method. Most of those were relaxed by a learned potential and then loosely by DFT, which in a few left the potential's cell as it was.", "A label such as Hg1 counts that element's sites, in the structure's order.", "Our list of phases has no other structure of this formula, so none was compared.", "The gap in r²SCAN+rVV10 is typically 20 to 30% too narrow, by our tests."], "structure": {"cell": {"a": 14.534, "b": 3.938, "c": 13.705, "beta": 116.98}, "sites": [["Hg", "2a", 0, 0, 0], ["Hg", "2c", 0, 0, 0.5], ["Sb", "4i", 0.2315, 0, 0.3698], ["Sb", "4i", 0.3462, 0, 0.1307], ["S", "4i", 0.0115, 0, 0.8332], ["S", "4i", 0.1543, 0, 0.6645], ["S", "4i", 0.3071, 0, 0.9354], ["S", "4i", 0.3624, 0, 0.565]], "relaxed_in": "r²SCAN+rVV10", "before_relaxation": {"source": "a calculated one from the Open Quantum Materials Database", "space_group": "C2/m", "cell": {"a": 14.755, "b": 3.99, "c": 14.191, "beta": 118.45}, "sites": [["Hg", "2a", 0, 0, 0], ["Hg", "2c", 0, 0, 0.5], ["Sb", "4i", 0.2298, 0, 0.3738], ["Sb", "4i", 0.3474, 0, 0.129], ["S", "4i", 0.0097, 0, 0.8364], ["S", "4i", 0.1591, 0, 0.6631], ["S", "4i", 0.3037, 0, 0.9365], ["S", "4i", 0.3643, 0, 0.5666]]}}, "values": {"formation_energy_eV_per_atom": -0.295, "energy_above_hull_meV_per_atom": 2, "cohesive_energy_eV_per_atom": 2.96, "band_gap_eV": 1.34, "gap_is_direct": true, "least_direct_gap_eV": 1.34, "density_g_per_cm3": 5.44, "volume_Å3_per_atom": 24.96, "magnetic_order": "none", "formation_energy_with_spin_orbit_eV_per_atom": -0.29, "band_gap_with_spin_orbit_eV": 1.31, "least_direct_gap_with_spin_orbit_eV": 1.31, "dimensions_of_bonding": 2, "is_polar": false, "nearest_neighbours_Å": {"Hg–S": 2.35, "Sb–S": 2.47}, "neighbours": {"Hg1 and Hg2": "6 S (2 at 2.35 to 2.37 and 4 at 3.20 to 3.21 Å, the nearest two 180° apart)", "Sb1 and Sb2": "5 S at 2.47 to 2.80 Å", "S1 and S2": "1 Hg at 2.35 to 2.37 Å and 2 Sb at 2.73 to 2.75 Å", "S3": "3 Sb (1 at 2.47 and 2 at 2.80 Å) and 2 Hg at 3.20 Å", "S4": "3 Sb (1 at 2.48 and 2 at 2.76 Å) and 2 Hg at 3.21 Å"}, "shortest_distances_of_other_pairs_Å": {"Sb–Sb": 3.89, "Hg–Hg": 3.94, "Hg–Sb": 3.96}, "lowest_mixture_of_other_formulas": [{"formula": "Sb2S3", "space_group": "Pnma", "share_of_atoms": 0.714, "formation_energy_eV_per_atom": -0.319, "structure_is_from": "the Materials Project"}, {"formula": "HgS", "space_group": "P3_221", "share_of_atoms": 0.286, "formation_energy_eV_per_atom": -0.242, "structure_is_from": "the Materials Project"}], "energy_above_that_mixture_meV_per_atom": 2}, "notes_on_the_results": {"notes": ["Through its 6 S, each Hg shares edges with 2 Hg and 6 Sb, and corners with 4 Sb. Through its 5 S, each Sb shares edges with 3 Hg and 4 Sb, and corners with 2 Hg.", "The strongest bonds, judged by their lengths, form layers, and the shortest contact between those is S–S at 3.35 Å.", "The formation energy is relative to solid Hg, rhombohedral Sb and orthorhombic S₈.", "The relaxed crystal is itself among the listed phases, one built by analogy with a form of Bi₂HgS₄.", "No moments survive from a start with parallel spins.", "The band gap is direct, at the zone-boundary point k = (1, 0, 0). The valence bands are as high at the zone-boundary point k = (1, 0, −0.5), to within 0.01 eV. Here k is in the reciprocal axes of the conventional cell."]}, "run_times": {"relaxation_and_ground_state": ["The learned potential PET-MAD, first guess at the structure, which DFT may not use (14 atoms): 11 s on 4 vCPUs (Intel Xeon).", "r²SCAN+rVV10 single point (14 atoms, 36 k-points, spin-polarised): 8 s on 16 vCPUs (Intel Xeon).", "r²SCAN+rVV10 single point (14 atoms, 25 k-points): 12 s on 4 vCPUs (Intel Xeon).", "r²SCAN+rVV10 relaxation, 2 runs (14 atoms): 16 s (135 k-points, 2 steps) and 17 s (36 k-points, 9 steps) on 16 vCPUs (Intel Xeon).", "r²SCAN+rVV10 single point with band energies, 2 runs (14 atoms, 36 k-points): 9 s (bands at 99 k-points) and 9 s (bands at 28 k-points) on 16 vCPUs.", "r²SCAN+rVV10 single point with band energies, 2 runs (14 atoms, 36 k-points, bands at 15 k-points): 19 to 25 s each on 4 vCPUs (Intel Xeon).", "r²SCAN+rVV10+SOC single point with band energies (14 atoms, 25 k-points, bands at 12 k-points): 7 s on 16 vCPUs (AMD EPYC).", "Together these used 22 vCPU-minutes."]}}